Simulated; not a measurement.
{"defect": "interstitial H", "place": "5.6 Å into the amorphous GeO₂ from interface 2, Ge(110) under GeO₂", "stack": "GeO₂ on Ge(110)", "series": ["interstitial H in a stack of GeO₂ on Ge(110), by its depth at interface 2, Ge(110) under GeO₂"], "model": "The clean cell has 202 atoms and is 11.4 × 12.0 Å in the plane. It repeats 16 Å of Ge and 12 Å of amorphous GeO₂, with no vacuum. In the plane the Ge has r²SCAN's lattice constant (a = 5.677 Å). The film is one small, fully bonded network of about 3.7 g/cm³, which stands in for the glass. The channel's atoms with one, two and three bonds to O number 10, 0 and 1 at interface 1, and 10, 0 and 1 at interface 2. The cell is one of 48 networks that were annealed by switching bonds under a model of springs, with four H atoms on chosen sorts of site. The learned potential PET-MAD relaxed the lowest, and r²SCAN chose among eight for a low energy, a clean gap, a small field in the channel and a usual density. The cell was aged until 47 anneals and pushes with PET-MAD proposed nothing that r²SCAN put 0.01 eV lower. r²SCAN then relaxed its atoms and its period. A real interface has many local structures, and this is only one.", "method": "Plane-wave PAW DFT in our DFT code, with waves that fade out about a cutoff of 510 eV and end at 561, the one k-point (¼, ¼, ¼) and 0.01 eV of Gaussian smearing. The meta-GGA r²SCAN and the screened hybrid HSE06 each relaxed all the atoms, at a fixed lattice. The learned potential PET-MAD, which knows no charge, relaxed 72 starts near this site and proposed 30 forms. Rough neutral single points, and then the relaxed states' orbitals, suggested which charges could be stable with the Fermi level between about -1.6 and 1.9 eV on HSE06's scale below. No charge past ±4 was tried, nor past ±2 in a cell that differs from the clean one only by an O atom or an added H. r²SCAN relaxed the likeliest forms, and some that were built by rule, with the charge +1, 0 or −1. In each charge that it held, it also relaxed any new form among the lowest two that another learned potential found from those forms and 32 or more distortions. That search had two rounds, whose starts and forms are counted together, repeats included. The second had more and other distortions, and handed up to twice as many forms to r²SCAN. HSE06 relaxed the lowest of them and further starts, with the charge +1, 0 or −1. Each charge's lowest state was then solved again, in every functional, with a free spin and a search for lower electronic states. A charge counts only if it stays at the defect. Its periodic images are removed by this study's own solution of Komsa and Pasquarello's model, with a Gaussian charge and a fitted dipole between layers of calculated permittivity, lined up at the far atoms. As a check, HSE06 relaxed each state again in a cell of twice the area, without that search. A layer's band edges are calculated apart, in the same functional on a k-mesh, and lined up by the potential at its inner atoms. They are the bulk material's, and lack a thin layer's confinement, though a monolayer's are those of the lone sheet. A crystal's have r²SCAN's shift from spin–orbit coupling, which nothing else has, and a glass's lie in the tails of its bands. No energy has vibrations or temperature.", "known_errors": "Against 10 measured levels of dangling bonds at Si and SiC under SiO₂, HSE06 was 0.58 eV off on average (28% of the gap). That failed our check, as it did no better between like cases than predicting no change. On Si its +1/0 levels were on average 0.31 eV too low (28%), and its 0/−1 levels 0.13 eV too high (12%). On SiC those of a C adatom over a second-layer C, which may not be the measured centre, were 2.01 eV too high (62%). Against 46 measured levels of main-group defects in bulk crystals, placed in the middle of such stacks' channels, HSE06 gave a value for 43, and was 0.13 eV off on average (7% of the gap). That missed our marks, but beat predicting no change between like cases. Against 24 measured levels of transition metals placed likewise, HSE06 was 0.18 eV off on average (13% of the gap). That passed our check. Against 9 measured levels in insulators, which are less surely assigned, HSE06 gave a value for 7, and was 0.54 eV off on average (8% of the insulator's calculated gap), mostly too low. That missed our marks, but beat predicting no change between like cases. Against 36 measured valence offsets at insulators, HSE06 was 0.73 eV off on average (36% of their size), mostly too low. That missed our marks, but beat predicting no change between like cases. HSE06's isotropic hyperfine couplings were a median of 22% from 9 measured ones. That missed our marks, but beat predicting no change between like cases. This stack's HSE06 barrier for holes from Ge into amorphous GeO₂, as a mean over its interfaces, is 0.70 eV (17%) under the median of 3 laboratories' measurements, which span 0.9 eV. A 4×4 k-mesh moved r²SCAN's formation energies of seven defects by up to 0.03 eV (about 1%) in a stack on Si that is 12 Å wide, and a Si vacancy's by 0.18 eV (about 5%) in one of 11 Å. The search for forms had one round unless the method says two, and it can miss a lower one, above all in a glass. After one round, a harder search put some charge over 0.1 eV lower in r²SCAN in 18 of 70 random defects, by 0.55 eV on average (19% of those formation energies) and up to 1.3. After two, a third round did so in 8 of 50 others, by 0.47 eV on average (23% of those formation energies) and up to 1.0. A state with fewer than two unpaired electrons had our DFT code's light search for lower electronic states, and its standard one lowered none of 180 such states. In 139 defects, VASP's r²SCAN levels on the same structures differed by 0.02 eV on average (0.8% of the first layer's HSE06 gap).", "notes": ["In charge −1 the atoms ended in different forms in HSE06 and r²SCAN, so part of their difference is one of structure.", "In HSE06's charge 0 and −1 the defect's rebonding has left Ge10 short of a bond, about 7 Å away and 0.9 Å into the Ge from interface 2, Ge(110) under GeO₂. In charge 0 an unpaired electron is centred there. A carrier on such an atom counts as staying at the defect, but the place given and the model of the images don't follow it there. ", "In HSE06's charge 0 and −1 the H is no atom or hydride, but still a proton on an anion, and each electron beyond charge +1 lies on the stack's own atoms beside it.", "The defect may have further levels in its own layer's wider gap, since a charge whose orbital lies in the bands of Ge can't be kept on it here.", "At a level outside the gap of Ge, one of the two charges would in time give its carrier to those bands. It stays at the defect here, since this thin cell's gap is wider or its own atoms hold it."], "conventions": "Edges, levels and orbitals count from each functional's own valence edge of Ge, where that layer comes nearest to the defect. A formation energy has the Fermi level there, and exchanges atoms with H₂ molecules. Atoms keep their numbers in the clean stack. The near atoms' places count from the defect's centre, with z across the layers. Each is at its periodic image nearest that, so a bond may cross the cell's edge. An IAO charge is an atom's charge in our DFT code's intrinsic atomic orbitals. A distortion includes any shift of whole layers against each other, which so small a cell can exaggerate.", "band_edges_eV": {"HSE06": {"Ge": {"valence": 0.0, "conduction": 0.67}, "amorphous GeO₂": {"valence": -3.31, "conduction": 1.88}}, "HISS": {"Ge": {"valence": 0.0, "conduction": 0.93}, "amorphous GeO₂": {"valence": -3.8, "conduction": 2.49}}, "TASK": {"Ge": {"valence": 0.0, "conduction": 0.73}, "amorphous GeO₂": {"valence": -2.88, "conduction": 2.35}}, "r²SCAN": {"Ge": {"valence": 0.0, "conduction": 0.26}, "amorphous GeO₂": {"valence": -2.65, "conduction": 1.29}}, "G₀W₀ from HSE06, in the bulk crystal, on HSE06's scale, with no like correction to the defect's levels": {"known_error": "G₀W₀'s edges aren't shown to be better than the hybrids'.", "Ge": {"valence": -0.51, "conduction": 0.27}}}, "lowest held charges as the Fermi level rises through the gap of Ge": {"HSE06": ["+1", "−1"], "HISS": ["+1", "−1"], "TASK": ["+1", "−1"], "r²SCAN": ["+1"]}, "charge_transition_levels": [{"charges": "+1/0", "eV": {"HSE06": 0.81, "HISS": 1.0, "TASK": 0.65, "r²SCAN": 0.5}, "against Ge": {"over the conduction edge": ["HSE06", "HISS", "r²SCAN"], "in the gap": ["TASK"]}, "in_HSE06": {"both_charges_can_be_the_lowest": false, "mass_weighted_distortion_angstrom_root_u": 12.5, "note": "The two charges differ in their bonds, so the distortion and any relaxation energy include that rebonding, which may have a barrier.", "from the edges of Ge, eV": {"over_valence": 0.81, "under_conduction": -0.15}, "from the edges of amorphous GeO₂, eV": {"over_valence": 4.12, "under_conduction": 1.07}, "eV in a cell of twice the area": 0.83}}, {"charges": "+1/−1", "eV": {"HSE06": 0.59, "HISS": 0.8, "TASK": 0.5, "r²SCAN": 0.52}, "against Ge": {"in the gap": ["HSE06", "HISS", "TASK"], "over the conduction edge": ["r²SCAN"]}, "in_HSE06": {"both_charges_can_be_the_lowest": true, "mass_weighted_distortion_angstrom_root_u": 13.0, "note": "The two charges differ in their bonds, so the distortion and any relaxation energy include that rebonding, which may have a barrier.", "from the edges of Ge, eV": {"over_valence": 0.59, "under_conduction": 0.07}, "from the edges of amorphous GeO₂, eV": {"over_valence": 3.9, "under_conduction": 1.28}, "eV in a cell of twice the area": 0.66}}, {"charges": "0/−1", "eV": {"HSE06": 0.37, "HISS": 0.61, "TASK": 0.35, "r²SCAN": 0.54}, "against Ge": {"in the gap": ["HSE06", "HISS", "TASK"], "over the conduction edge": ["r²SCAN"]}, "in_HSE06": {"both_charges_can_be_the_lowest": false, "mass_weighted_distortion_angstrom_root_u": 4.3, "from the edges of Ge, eV": {"over_valence": 0.37, "under_conduction": 0.29}, "from the edges of amorphous GeO₂, eV": {"over_valence": 3.68, "under_conduction": 1.5}, "eV in a cell of twice the area": 0.48}}], "U = E(q+1) + E(q−1) − 2E(q), in eV, by q": {"0": {"HSE06": -0.44, "HISS": -0.4, "TASK": -0.3, "r²SCAN": 0.04}}, "charge_states": [{"charge": "+1", "formation_energy_eV": {"HSE06": 0.01, "HISS": -0.09, "r²SCAN": 0.25}, "in_HSE06": {"net_spin_moment_mu_B": 0, "atoms": [{"atom": "H203", "bonds_angstrom": {"O188": 0.999}, "iao_charge": 0.41}], "new_bonds_angstrom": {"O188–H203": 1.0}, "largest_move_of_a_host_atom_angstrom": {"within 5 Å": 0.34, "beyond": 0.12}, "included_correction_for_periodic_images_eV": 0.13, "near_atoms_angstrom": {"H203": [-0.04, 0.0, -0.05], "O188": [0.75, -0.33, 0.48], "O144": [-1.36, 0.9, -0.58], "Ge115": [0.94, 0.86, 1.91], "Ge113": [1.26, -2.02, -0.03], "O172": [0.5, 2.25, 0.98], "Ge123": [-0.95, 2.51, 0.01], "O186": [-0.26, -2.76, -0.35], "O154": [-0.24, 0.33, 3.04], "O165": [2.15, -1.8, -1.46], "Ge114": [-2.78, 0.46, -1.56], "O151": [-0.01, 1.68, -3.07], "O160": [2.25, -2.43, 1.32], "O198": [2.57, 0.91, 2.43], "O171": [-2.14, -0.26, -2.98], "O146": [-1.31, -2.72, 2.25], "Ge122": [-1.5, -3.45, 0.68]}}, "change of HSE06's formation energy in a cell of twice the area, eV": 0.0, "higher_forms_without_the_electronic_search": {"r²SCAN": [{"eV_higher": 0.16, "net_spin_moment_mu_B": 0, "new_bonds_angstrom": {"O144–H203": 1.02}}, {"eV_higher": 0.53, "net_spin_moment_mu_B": 0, "new_bonds_angstrom": {"Ge115–O141": 1.8, "O188–H203": 0.97}, "broken_bonds_angstrom": {"Ge10–O141": 2.84, "Ge115–O188": 3.84}}, {"eV_higher": 0.61, "net_spin_moment_mu_B": 0, "new_bonds_angstrom": {"Ge115–O141": 1.82, "O188–H203": 0.97}, "broken_bonds_angstrom": {"Ge10–O141": 2.84, "Ge115–O188": 2.86}}]}}, {"charge": "0", "formation_energy_eV": {"HSE06": 0.82, "HISS": 0.91, "r²SCAN": 0.75}, "in_HSE06": {"net_spin_moment_mu_B": 1, "atoms": [{"atom": "H203", "bonds_angstrom": {"O188": 0.97}, "iao_charge": 0.39}, {"atom": "Ge10", "bonds_angstrom": {"Ge2": 2.443, "Ge12": 2.444, "Ge21": 2.451}, "bond_angles_degrees": [103.7, 104.3, 113.5], "iao_charge": 0.04, "iao_charge_in_the_clean_stack": 0.46}, {"atom": "O141", "bonds_angstrom": {"Ge131": 1.737, "Ge115": 1.79}, "bond_angles_degrees": [127.0], "iao_charge": -0.82, "iao_charge_in_the_clean_stack": -0.79}, {"atom": "Ge115", "bonds_angstrom": {"O198": 1.742, "O154": 1.745, "O172": 1.753, "O141": 1.79}, "bond_angles_degrees": [103.0, 105.6, 108.6, 110.9, 113.8, 114.2], "iao_charge": 1.66, "iao_charge_in_the_clean_stack": 1.69}, {"atom": "O188", "bonds_angstrom": {"H203": 0.97, "Ge113": 1.727}, "bond_angles_degrees": [111.0], "iao_charge": -0.8, "iao_charge_in_the_clean_stack": -0.84}], "new_bonds_angstrom": {"Ge115–O141": 1.79, "O188–H203": 0.97}, "broken_bonds_angstrom": {"Ge10–O141": 2.89, "Ge115–O188": 2.79}, "largest_move_of_a_host_atom_angstrom": {"within 5 Å": 1.1, "beyond": 0.54}, "hirshfeld_spins": {"Ge10": 0.46}, "hyperfine_couplings_MHz": [{"atom": "Ge10", "isotope": "Ge-73", "isotropic": -205.2, "principal_values": [-252.4, -181.9, -181.3]}, {"atom": "Ge24", "isotope": "Ge-73", "isotropic": -17.9, "principal_values": [-22.7, -15.8, -15.3]}, {"atom": "Ge20", "isotope": "Ge-73", "isotropic": -15.5, "principal_values": [-21.2, -12.8, -12.5]}, {"atom": "Ge2", "isotope": "Ge-73", "isotropic": -2.1, "principal_values": [-6.8, -0.2, 0.9]}], "localised_orbitals": [{"eV": -0.23, "spin": "up", "filling": 1.0, "share_on_the_near_atoms": 0.42, "largest_shares": {"Ge10": 0.28, "Ge12": 0.05, "Ge20": 0.05, "Ge2": 0.04}}, {"eV": 0.83, "spin": "down", "filling": 0.0, "share_on_the_near_atoms": 0.46, "largest_shares": {"Ge10": 0.3, "Ge12": 0.06, "Ge2": 0.05, "Ge20": 0.05}}], "included_correction_for_periodic_images_eV": 0.0, "near_atoms_angstrom": {"H203": [0.0, 0.0, 0.0], "O188": [0.82, -0.25, 0.46], "O144": [-1.39, 0.99, -0.53], "Ge113": [1.32, -1.84, 0.0], "O172": [0.59, 2.39, 1.05], "Ge123": [-0.86, 2.54, 0.09], "O186": [-0.09, -2.81, -0.34], "Ge115": [1.12, 1.6, 2.53], "Ge114": [-2.78, 0.54, -1.51], "O165": [2.24, -1.78, -1.45], "O154": [-0.15, 0.58, 3.17], "O151": [-0.02, 1.71, -3.07], "O160": [2.37, -2.36, 1.29], "O171": [-2.13, -0.23, -2.92], "O198": [2.67, 0.81, 2.38], "Ge122": [-1.38, -3.4, 0.67], "O146": [-1.24, -2.72, 2.27], "O141": [1.41, 2.85, 3.77], "Ge131": [2.79, 3.91, 3.89], "Ge2": [-0.7, 0.9, 6.64], "Ge10": [0.55, 3.0, 6.52], "Ge12": [-0.87, 4.98, 6.75], "Ge21": [1.9, 2.99, 8.56]}}, "change of HSE06's formation energy in a cell of twice the area, eV": 0.02, "higher_forms_without_the_electronic_search": {"r²SCAN": [{"eV_higher": 0.06, "net_spin_moment_mu_B": 1, "new_bonds_angstrom": {"Ge115–O141": 1.78, "O188–H203": 0.97}, "broken_bonds_angstrom": {"Ge10–O141": 2.81, "Ge115–O188": 3.05}}, {"eV_higher": 1.53, "net_spin_moment_mu_B": 1}]}}, {"charge": "−1", "formation_energy_eV": {"HSE06": 1.19, "HISS": 1.51, "r²SCAN": 1.29}, "in_HSE06": {"net_spin_moment_mu_B": 0, "atoms": [{"atom": "H203", "bonds_angstrom": {"O188": 0.969}, "iao_charge": 0.39}, {"atom": "Ge10", "bonds_angstrom": {"Ge12": 2.472, "Ge2": 2.473, "Ge21": 2.474}, "bond_angles_degrees": [95.4, 96.0, 102.3], "iao_charge": -0.1, "iao_charge_in_the_clean_stack": 0.46}, {"atom": "O141", "bonds_angstrom": {"Ge131": 1.735, "Ge115": 1.772}, "bond_angles_degrees": [131.9], "iao_charge": -0.82, "iao_charge_in_the_clean_stack": -0.79}, {"atom": "Ge115", "bonds_angstrom": {"O198": 1.745, "O154": 1.748, "O172": 1.76, "O141": 1.772}, "bond_angles_degrees": [103.1, 106.0, 106.1, 110.4, 113.9, 116.2], "iao_charge": 1.66, "iao_charge_in_the_clean_stack": 1.69}, {"atom": "O188", "bonds_angstrom": {"H203": 0.969, "Ge113": 1.728}, "bond_angles_degrees": [111.2], "iao_charge": -0.8, "iao_charge_in_the_clean_stack": -0.84}], "new_bonds_angstrom": {"Ge115–O141": 1.77, "O188–H203": 0.97}, "broken_bonds_angstrom": {"Ge10–O141": 2.79, "Ge115–O188": 2.7}, "largest_move_of_a_host_atom_angstrom": {"within 5 Å": 1.27, "beyond": 0.45}, "included_correction_for_periodic_images_eV": -0.05, "near_atoms_angstrom": {"H203": [0.01, 0.01, -0.02], "O188": [0.84, -0.23, 0.42], "O144": [-1.4, 0.99, -0.55], "Ge113": [1.32, -1.84, 0.01], "O172": [0.63, 2.38, 0.93], "Ge123": [-0.86, 2.55, 0.05], "O186": [-0.11, -2.78, -0.32], "Ge115": [1.16, 1.57, 2.41], "O154": [-0.12, 0.58, 3.06], "O165": [2.24, -1.8, -1.45], "Ge114": [-2.79, 0.53, -1.51], "O151": [-0.03, 1.7, -3.07], "O160": [2.37, -2.35, 1.3], "O171": [-2.15, -0.24, -2.93], "O198": [2.71, 0.76, 2.33], "Ge122": [-1.38, -3.41, 0.69], "O146": [-1.25, -2.75, 2.3], "O141": [1.44, 2.86, 3.59], "Ge131": [2.79, 3.92, 3.86], "Ge2": [-0.63, 1.02, 6.65], "Ge10": [0.76, 3.03, 6.29], "Ge12": [-0.82, 4.86, 6.79], "Ge21": [1.82, 2.99, 8.52]}}, "change of HSE06's formation energy in a cell of twice the area, eV": 0.13, "higher_forms_without_the_electronic_search": {"HSE06": [{"eV_higher": 0.48, "net_spin_moment_mu_B": 0, "new_bonds_angstrom": {"Ge105–H203": 1.51}}], "r²SCAN": [{"eV_higher": 0.31, "net_spin_moment_mu_B": 0, "new_bonds_angstrom": {"Ge105–Ge123": 2.49, "Ge124–O134": 2.01, "O134–H203": 0.97}, "broken_bonds_angstrom": {"Ge105–O134": 2.84}}, {"eV_higher": 0.35, "net_spin_moment_mu_B": 0, "new_bonds_angstrom": {"Ge106–O172": 1.97, "Ge115–H203": 1.52}}, {"eV_higher": 0.47, "net_spin_moment_mu_B": 0, "new_bonds_angstrom": {"Ge124–H203": 1.53}}, {"eV_higher": 0.55, "net_spin_moment_mu_B": 0, "new_bonds_angstrom": {"Ge123–H203": 1.54}}, {"eV_higher": 0.64, "net_spin_moment_mu_B": 0, "new_bonds_angstrom": {"Ge113–H203": 1.53}}, {"eV_higher": 0.81, "net_spin_moment_mu_B": 0, "new_bonds_angstrom": {"Ge115–H203": 1.55}}]}}], "agreement_of_the_functionals": {"formation_energies_of_one_sign": "2 of 3"}, "run_times": ["r²SCAN relaxation in our DFT code, 27 runs (202 to 203 atoms): 109 to 1,544 s each on 16 vCPUs (AMD EPYC, AMD EPYC 9755, AMD EPYC 9R45, Intel Xeon, Intel Xeon 6975P-C, Intel Xeon Platinum 8259CL, Intel Xeon Platinum 8375C).", "search of the defect's forms with the learned potential PET-MAD, 2 runs (203 atoms): 449 to 540 s each on 16 vCPUs (AMD EPYC, Intel Xeon).", "r²SCAN single point with a search for lower states in our DFT code, 5 runs (202 to 203 atoms): 102 to 421 s each on 32 vCPUs (AMD EPYC, Intel Xeon).", "r²SCAN rough single points on the proposed forms in our DFT code, 8 runs (203 atoms): 116 to 333 s each on 16 vCPUs (AMD EPYC, Intel Xeon, Intel Xeon 6975P-C).", "relaxations with a learned potential, and not DFT, 6 runs (203 atoms): 6 to 15 s each on one shared H100.", "r²SCAN relaxation in our DFT code, 3 runs (202 to 203 atoms): 13 to 20 s each on one H100.", "HSE06 relaxation in our DFT code, 3 runs (202 to 203 atoms): 318 to 1,324 s each on 32 vCPUs (AMD EPYC, AMD EPYC 9755).", "HSE06 single point with a search for lower states in our DFT code (202 atoms): 50 s on one H200.", "HSE06 relaxation in our DFT code, 5 runs (203 to 405 atoms): 19 to 118 s each on one H100.", "HSE06 single point with a search for lower states in our DFT code, 5 runs (203 atoms): 45 to 49 s each on one H100.", "HISS single point with a search for lower states in our DFT code, 3 runs (203 atoms): 57 to 60 s each on one H100.", "HISS single point with a search for lower states in our DFT code (202 atoms): 68 s on one H200.", "TASK single point with a search for lower states in our DFT code, 3 runs (203 atoms): 13 to 17 s each on one H100.", "TASK single point with a search for lower states in our DFT code (202 atoms): 105 s on 32 vCPUs (AMD EPYC).", "HSE06 relaxation in our DFT code (404 atoms): 1,584 s on 60 vCPUs (AMD EPYC)."]}